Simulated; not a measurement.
{"formula": "Mg2SiO4", "space_group": "Imma", "property": "band gap", "method": {"name": "HSE06, without phonons or spin–orbit coupling, but for the values that name the coupling", "program": "dft"}, "notes": ["Coordinates of k are in the reciprocal axes of the conventional cell.", "The remaining notes are on the crystal's structure and ground state.", "The measured crystal that matches it was made under high pressure, and may be only metastable at normal pressure.", "A real form can lie above another if it is made at high pressure or temperature. DFT can also misrank two forms, as r²SCAN puts rutile above anatase, and hcp Co above bcc."], "values": {"band_gap_eV": 6.63, "gap_type": "indirect, but nearly direct", "valence_top_at": "zone-boundary point k = (0, 1, 0)", "conduction_bottom_at": "Γ", "least_direct_gap_eV": 6.64, "least_direct_gap_at": "Γ", "band_gap_with_spin_orbit_eV": 6.63}, "measured": ["Measured on Mg2SiO4 (forsterite, Pnma): band gap 8.8 eV.", "Measured on Mg2SiO4 (forsterite, Pnma): band gap 8.8 eV (298 K, approximate value).", "Measured on Mg2SiO4 (forsterite, Pnma): band gap 8.7 eV (300 K, normal-incidence specular reflectance).", "Measured on Mg2SiO4 (forsterite, Pnma): band gap 7.8 eV.", "Measured on Mg2SiO4 (Pnma): optical gap 8.4 eV (optical absorption and reflectivity)."], "structure": {"cell": {"a": 5.701, "b": 11.438, "c": 8.249}, "sites": [["Mg", "4a", 0, 0, 0], ["Mg", "4e", 0, 0.25, 0.029], ["Mg", "8g", 0.25, 0.6276, 0.25], ["Si", "8h", 0, 0.1198, 0.3831], ["O", "4e", 0, 0.25, 0.2829], ["O", "4e", 0, 0.25, 0.7826], ["O", "8h", 0, 0.0098, 0.2553], ["O", "16j", 0.239, 0.1227, 0.4926]], "relaxed_in": "r²SCAN", "starting_structure": "a measured one from the Crystallography Open Database"}, "ground_state": {"method": "r²SCAN", "program": "dft", "energy_above_hull_meV_per_atom": 38, "band_gap_eV": 5.59, "magnetic_order": "none"}, "notes_on_the_results": {"notes": ["Spin–orbit coupling doesn't change the gap in r²SCAN on this structure, and so is taken not to change HSE06's.", "The remaining notes are on the crystal's structure and ground state.", "The crystal lies 38 meV per atom above another structure of this formula, a measured one (COD 9014297) in space group Pnma."], "on_the_method": {"known_error": "In our tests on 19 crystals other than halides to which it gave over 6 eV, HSE06 missed the measured gap, mostly an edge of absorption, by 0.65 eV on average, and was usually too narrow."}}, "run_times": {"this_property": ["HSE06 single point (28 atoms, 32 k-points): 59 s on 16 vCPUs (AMD EPYC).", "r²SCAN+SOC single point with band energies (28 atoms, 32 k-points, with a search for the band edges): 5.1 min on 16 vCPUs (AMD EPYC).", "Together these used 97 vCPU-minutes.", "Of these, the runs added for a study of the band edges with spin–orbit coupling used 82 vCPU-minutes."]}}